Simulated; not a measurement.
{"formula": "SrCaMgBr6", "space_group": "P-31c", "property": "band gap", "method": {"name": "HSE06, without phonons or spin–orbit coupling, but for the values that name the coupling", "program": "dft"}, "structure": {"cell": {"a": 7.107, "c": 13.015}, "sites": [["Sr", "2b", 0, 0, 0], ["Ca", "2c", "1/3", "2/3", 0.25], ["Mg", "2d", "2/3", "1/3", 0.25], ["Br", "12i", 0.0209, 0.3662, 0.6303]], "relaxed_in": "r²SCAN+rVV10", "starting_structure": "a calculated one from the Alexandria database"}, "values": {"band_gap_eV": 5.55, "gap_type": "direct", "valence_top_at": "Γ", "conduction_bottom_at": "Γ", "least_direct_gap_eV": 5.55, "band_gap_with_spin_orbit_eV": 5.45}, "ground_state": {"method": "r²SCAN+rVV10", "program": "dft", "energy_above_hull_meV_per_atom": 31, "band_gap_eV": 5.03, "magnetic_order": "none"}, "notes_on_the_results": {"notes": ["The gap with spin–orbit coupling is HSE06's, less the 0.10 eV that the coupling takes from the gap in r²SCAN on this structure."], "on_the_method": {"known_error": "In our tests on ten ionic halides to which it gave 4 to 6 eV, HSE06 was 1.1 to 2.6 eV narrower than the measured band gap."}}, "run_times": {"this_property": ["HSE06 single point with band energies (18 atoms, 12 k-points, bands at 3 k-points): 23 s on 16 vCPUs (Intel Xeon).", "r²SCAN single point, 2 runs (18 atoms): 12 s (32 k-points) and 18 s (75 k-points) on 4 vCPUs (Intel Xeon).", "r²SCAN single point with band energies (18 atoms, 32 k-points, bands at 24 k-points): 8 s on 16 vCPUs (Intel Xeon).", "r²SCAN single point with band energies (18 atoms, 32 k-points, bands at 4 k-points): 11 s on 4 vCPUs (Intel Xeon).", "r²SCAN+SOC single point with band energies (18 atoms, 32 k-points, with a search for the band edges over many further k-points): 28 s on 16 vCPUs (Intel Xeon).", "Together these used 18 vCPU-minutes.", "Of these, the runs added for a study of the band edges with spin–orbit coupling (methods run: r²SCAN, r²SCAN+SOC) used 12 vCPU-minutes.", "A calculation may also rest on runs that weren't added for it."]}}